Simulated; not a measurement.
{"formula": "BaSb2B2O7", "space_group": "R32", "property": "effective masses", "method": {"name": "r²SCAN without spin–orbit coupling or phonons, as the bare bands' conductivity masses, averaged over each edge's carriers at 300 K", "program": "The DFT code and BoltzTraP2 26.3.1", "known_error": "In our tests against HSE06 with spin–orbit coupling, r²SCAN's mean masses were 8% off for the electrons of 12 semiconductors and 13% off for the holes of nine, which were mostly too light."}, "notes": ["A carrier's mass is the harmonic mean over directions.", "The distance to the next band is the least at one k-point, among the states within 0.1 eV of the edge.", "Values are capped at 50 mₑ. A heavier mass is only rough, and the interpolation's noise can make it far too light.", "Coordinates of k are in the reciprocal axes of the conventional cell.", "The remaining notes are on the crystal's structure and ground state.", "The gap in r²SCAN is typically 20 to 30% too narrow, by our tests."], "structure": {"cell": {"a": 5.102, "c": 22.035}, "sites": [["Ba", "3a", 0, 0, 0], ["Sb", "6c", 0, 0, 0.209], ["B", "6c", 0, 0, 0.4337], ["O", "3b", 0, 0, 0.5], ["O", "18f", 0.0282, 0.5672, 0.0749]], "relaxed_in": "r²SCAN", "starting_structure": "a calculated one, made by putting other elements into a structure from the Materials Project or the Crystallography Open Database and relaxing it with the learned potential PET-OMat"}, "values": {"electron_mass_mₑ": 0.68, "electron_masses_by_direction_mₑ": {"in the ab plane": 0.46, "along c": "over 50"}, "electron_density_of_states_mass_mₑ": 3.0, "effective_density_of_conduction_states_at_300_K_per_cm3": 1.3e+20, "conduction_bottom_at": "near k = (0.34, 0.34, 0)", "distance_to_the_next_conduction_band_eV": 2.61, "hole_mass_mₑ": 1.3, "hole_masses_by_direction_mₑ": {"in the ab plane": 1.1, "along c": 2.0}, "hole_density_of_states_mass_mₑ": 1.3, "effective_density_of_valence_states_at_300_K_per_cm3": 3.5e+19, "valence_top_at": "Γ", "distance_to_the_next_valence_band_eV": 0.63}, "ground_state": {"method": "r²SCAN", "program": "dft", "energy_above_hull_meV_per_atom": 8, "magnetic_order": "none"}, "notes_on_the_results": {"notes": ["Electrons, whose edge lies at a point near k = (0.34, 0.34, 0): 0.46 mₑ in the ab plane and 61 along c, with a harmonic mean of 0.68. Their density-of-states mass, with all bands and valleys, is 3.03 mₑ. At the edge's own wavevector, the next band lies 2.94 eV higher. Among the states within 0.1 eV of the edge, that vertical distance falls to about 2.61 eV."]}, "run_times": {"this_property": ["r²SCAN single point with band energies, 2 runs (12 atoms, 64 k-points): 8 s (bands at 1 k-point) and 16 s (bands at 40 k-points) on 4 vCPUs (AMD EPYC).", "r²SCAN single point with band energies, 4 runs (12 atoms, 64 k-points): from 13 s (bands at 141 k-points) to 29 s (bands at 320 k-points) on 16 vCPUs (AMD EPYC), summing to 86 s.", "BoltzTraP2, band interpolation and Boltzmann transport (12 atoms, 2 bands, 388 irreducible k-points): 6 s on 4 vCPUs (Intel Xeon).", "Together these used 25 vCPU-minutes."]}}